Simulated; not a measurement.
{"material": "amorphous Fe₆₀B₃₂Y₈", "nominal_atomic_percent": {"B": 32.0, "Fe": 60.0, "Y": 8.0}, "how_its_cells_were_made": "The learned potential PET-OMat-S 1.0 cooled 4 melts of about 100 atoms (starting temperature 2800 to 3200 K) at 78 to 88 K/ps, with its pressure corrected to DFT's, to 45% of their starting temperature, and then to 300 K in a few ps. VASP, in r²SCAN at one k-point, with collinear spin from a ferromagnetic start, then relaxed each glass's atoms and volume at 0 K. So fast a quench leaves more disorder than a real glass has, and the composition may really crystallise or unmix.", "cell": "Number 4 of 4. One cell's values scatter about the glass's.", "atoms_in_the_cell": {"B": 32, "Fe": 60, "Y": 8}, "structure": {"method": "A learned potential's quench, relaxed in r²SCAN by VASP.", "cubic_cell_side_angstrom": 10.324, "positions_angstrom": {"B": [[8.35, 2.16, 6.93], [5.35, 9.12, 5.82], [1.62, 9.8, 4.91], [6.18, 1.07, 9.54], [3.14, 0.25, 2.24], [5.56, 6.33, 3.49], [9.44, 8.07, 5.99], [2.44, 4.86, 10.24], [2.16, 1.03, 1.03], [2.49, 0.27, 6.24], [9.44, 9.81, 2.49], [2.1, 7.82, 9.73], [10.23, 4.48, 6.17], [7.61, 3.52, 0.51], [2.55, 6.82, 5.85], [3.57, 4.14, 4.88], [5.06, 10.26, 8.7], [4.2, 2.63, 4.27], [4.68, 4.25, 8.07], [1.42, 3.98, 6.88], [5.41, 6.32, 10.15], [8.83, 9.96, 9.66], [6.87, 7.19, 4.29], [9.35, 7.12, 9.78], [4.6, 3.81, 1.59], [1.0, 2.14, 0.57], [6.06, 0.75, 1.19], [8.98, 9.76, 6.48], [10.19, 4.83, 1.45], [9.94, 2.05, 9.7], [3.61, 7.17, 7.21], [8.35, 4.51, 1.75]], "Fe": [[8.7, 7.86, 3.52], [9.62, 6.07, 4.91], [7.3, 9.94, 2.69], [5.29, 6.18, 8.04], [4.43, 1.87, 2.36], [5.8, 2.66, 0.41], [8.7, 8.71, 0.88], [3.4, 5.16, 6.69], [0.53, 8.34, 2.0], [6.93, 0.49, 7.44], [7.25, 7.07, 9.7], [6.57, 4.54, 9.19], [4.43, 4.55, 10.04], [3.1, 2.81, 0.31], [5.94, 8.5, 7.72], [2.8, 8.73, 3.3], [0.74, 3.91, 10.01], [4.19, 0.57, 0.17], [9.39, 0.74, 8.12], [7.41, 5.34, 3.62], [4.72, 2.23, 8.58], [8.58, 8.58, 8.17], [3.26, 0.76, 4.3], [0.78, 6.16, 2.91], [3.32, 8.7, 5.73], [1.15, 0.21, 2.96], [7.37, 8.84, 5.48], [9.84, 3.38, 7.94], [5.27, 6.97, 5.77], [4.69, 8.28, 9.88], [8.0, 0.98, 5.23], [3.01, 8.91, 8.23], [0.72, 9.4, 6.83], [3.25, 6.37, 9.14], [1.0, 7.73, 4.81], [2.35, 9.31, 0.73], [7.75, 2.53, 8.91], [8.64, 3.49, 5.36], [4.87, 9.49, 1.92], [4.92, 4.41, 3.4], [0.36, 8.84, 9.43], [1.56, 5.07, 5.09], [3.48, 6.16, 4.22], [5.19, 8.37, 3.88], [8.9, 5.03, 9.93], [6.71, 9.48, 10.06], [9.51, 2.91, 1.2], [3.17, 2.53, 6.17], [2.66, 3.85, 8.43], [6.47, 7.55, 1.75], [0.89, 6.32, 0.36], [5.66, 0.46, 4.61], [9.81, 9.67, 4.54], [8.82, 6.48, 1.56], [4.47, 0.4, 6.78], [0.04, 0.33, 0.72], [9.45, 1.46, 3.07], [9.63, 4.17, 3.4], [8.02, 1.14, 0.53], [6.36, 5.1, 1.34]], "Y": [[5.98, 3.26, 6.14], [1.97, 3.39, 2.74], [1.88, 1.14, 8.63], [7.02, 2.59, 2.97], [3.56, 6.61, 1.63], [0.73, 6.47, 7.75], [0.51, 1.83, 5.55], [7.85, 6.03, 6.97]]}}, "density": {"method": "The volume that VASP's r²SCAN gave after the learned potential's quench.", "known_error": "Against 31 measured amorphous metals it was 3% high on average, and its root-mean-square error in a change was 9%.", "g_per_cm3": 6.65}}